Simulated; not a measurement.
{"formula": "Na3Ba2PaSe6", "space_group": "C2/m", "property": "electric field gradients and quadrupole couplings", "method": {"name": "r²SCAN+rVV10", "program": "dft", "known_error": "In our tests on 74 crystals, 83 quadrupole couplings of various elements lay typically 10% from the measured ones, and within 25% four times in five, though small ones can be far off."}, "notes": ["The gradients are for atoms at rest. Vzz is the tensor's principal value of largest size. A coupling is the size of eQVzz/h, for the isotope's tabulated quadrupole moment Q (Stone, IAEA, INDC(NDS)-0833, 2021). A site's number counts its element's sites in the structure's order. The gradients are calculated with harder PAW data than usual, which can change the gradients at elements other than Pa by about a tenth.", "Spin–orbit coupling is left out, which can move the gradients at and beside Pa. In our tests it moved some heavy elements' by next to nothing, and Bi's in Bi₂Se₃ by over half.", "The remaining notes are on the crystal's structure and ground state.", "Few compounds of Pa have been made, so a missing competing phase is likelier than usual.", "The gap in r²SCAN+rVV10 is typically 20 to 30% too narrow, by our tests.", "With spin–orbit coupling a gap in r²SCAN+rVV10 is usually too narrow, so it needn't be nearer the real one than the gap without."], "caution": "Some of these results are doubtful; see the notes after them.", "structure": {"cell": {"a": 7.785, "b": 13.523, "c": 7.235, "beta": 111.37}, "sites": [["Na", "2a", 0, 0, 0], ["Na", "4g", 0, 0.3378, 0], ["Ba", "4h", 0, 0.1678, 0.5], ["Pa", "2d", 0, 0.5, 0.5], ["Se", "4i", 0.2857, 0, 0.7339], ["Se", "8j", 0.2286, 0.3537, 0.7473]], "relaxed_in": "r²SCAN+rVV10", "starting_structure": "a calculated one from the Alexandria database"}, "values": {"sites": {"Na1": {"Vzz_1e21_V_per_m2": 1.18, "asymmetry": 0.29, "isotope": "23Na", "quadrupole_coupling_size_MHz": 2.96, "highest_NQR_line_MHz": 1.5}, "Na2": {"Vzz_1e21_V_per_m2": -0.61, "asymmetry": 0.36, "isotope": "23Na", "quadrupole_coupling_size_MHz": 1.53, "highest_NQR_line_MHz": 0.784}, "Ba": {"Vzz_1e21_V_per_m2": 5.32, "asymmetry": 0.36, "isotope": "137Ba", "quadrupole_coupling_size_MHz": 30.4, "highest_NQR_line_MHz": 15.5}, "Pa": {"Vzz_1e21_V_per_m2": -5.41, "asymmetry": 0.33, "Vzz_axis": "towards a neighbouring Se"}, "Se1": {"Vzz_1e21_V_per_m2": -2.01, "asymmetry": 0.0}, "Se2": {"Vzz_1e21_V_per_m2": 2.32, "asymmetry": 0.85}}}, "ground_state": {"method": "r²SCAN+rVV10", "program": "dft", "energy_above_hull_meV_per_atom": 23, "magnetic_order": "none"}, "notes_on_the_results": {"notes": ["Where the asymmetry is near 1, Vzz's sign and axis say little."]}, "run_times": {"this_property": ["r²SCAN+rVV10 single point with electric field gradients (12 atoms, 5×5×5 k-mesh, 800 eV cutoff): 88 s on 16 vCPUs (Intel Xeon)."]}}